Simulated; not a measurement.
{"formula": "CsNpBr6", "space_group": "R-3m", "property": "magnetic ordering temperature, exchange couplings and magnons", "method": {"name": "r²SCAN+U (U = 1 eV on Np) fit to collinear orders' energies, with a classical Monte Carlo", "program": "The DFT code and UppASD 6.0.2", "known_error": "Our tests had too few crystals with such spins to give its error."}, "notes": ["These values belong to the calculated collinear order, which may well not be the real one, and another order would have others.", "The couplings are from the energies of collinear orders, with the relaxed crystal held. 10 runs were made, in cells of up to 32 atoms. The k-meshes have 25 to 50 points. The order's distortion, which is averaged out of the structure, is left out of these runs too. It lowers the calculated order, so the model can understate that order's stability and its ordering temperature.", "The Curie–Weiss temperature is much rougher than an ordering temperature, and can have the wrong sign where couplings compete.", "With the same couplings, quantum spins S would have mean-field and Curie–Weiss temperatures (S + 1)/S times as large as these classical ones.", "With a U the couplings and magnons may still be too strong. Classical spins order too low, which can hide that in the temperature.", "The remaining notes are on the crystal's structure and ground state.", "The ground state's moments on neptunium are the spins alone, without the orbital moments that spin–orbit coupling brings. The real moments on neptunium, and their order, may be quite different, or they may vanish.", "r²SCAN+U can choose the wrong magnetic order, or give one to a crystal that really has none."], "caution": "Some of these results are doubtful; see the notes after them.", "structure": {"cell": {"a": 10.635, "c": 9.604}, "sites": [["Cs", "3a", 0, 0, 0], ["Np", "3b", 0, 0, 0.5], ["Br", "18h", 0.1189, 0.8811, 0.6628]], "relaxed_in": "r²SCAN+U (U = 1 eV on Np)", "starting_structure": "a calculated one from the Open Quantum Materials Database"}, "values": {"neel_temperature_K": null}, "ground_state": {"method": "r²SCAN+U", "program": "dft", "energy_above_hull_meV_per_atom": 68, "magnetic_order": "antiferromagnetic"}, "notes_on_the_results": {"notes": ["Because of the f moments of Np, none of the figures below is given as a value.", "They are fitted to E = −Σ J e·e over pairs of unit vectors, so a positive J favours parallel spins. There are 2 couplings, out to 8.9 Å, which take in those of longer bonds. The fit misses the energies by 0.24 meV per spin, where those energies span 6.2 meV per spin. So large a misfit could hide weak couplings that matter, so the results are rough. The spins are Np 2.0 μB, by the orders' net moments. Spin–orbit coupling is left out, and the functional describes the f moments of Np badly, so what follows may be far from the truth. One of the orders lies 1.4 meV per spin below the calculated order.", "The chief couplings in meV, each with the first atom's number of such neighbours and how their spins lie: Np–Np −0.23 (6 at 6.92 Å, 67% opposed), −0.91 (6 at 8.87 Å, 67% opposed).", "All of one atom's couplings add up to: Np +2.28 meV. In such a sum each counts as positive where it favours this order. In the model, parallel spins lie 4.6 meV per spin above this order, with the structure held.", "Cooled in UppASD, the model ends in a spiral or canted state, 1.6 meV per spin below this order. That gain is 58.1% of the cooled state's energy. In that state the Np–Np pairs at 6.92 Å that are opposed in this order have a mean cosine of 0.00, and the Np–Np pairs at 8.87 Å that are parallel in this order have a mean cosine of −1.00.", "In a classical Monte Carlo (UppASD) the cooled state orders at 15 K, against 21 K in mean field. That state isn't the collinear order that was calculated. The order's stiffness depends on distant couplings, which stand in for all longer ones, so the Monte Carlo's figure is rough. The Curie–Weiss temperature is −26 K for these classical spins.", "The remaining notes are on the crystal's structure and ground state.", "An order of the f orbitals strains the crystal by up to 0.8% and shifts atoms by up to 0.02 Å, which is averaged out in the structure that is given."]}, "run_times": {"this_property": ["r²SCAN+U single point, 8 runs (spin-polarised): from 36 s (16 atoms, 32 k-points) to 3.4 min (32 atoms, 25 k-points) on 16 vCPUs (Intel Xeon), summing to 14 min.", "r²SCAN+U single point, 2 runs (16 atoms, 50 k-points, spin-polarised): 3.8 to 6.0 min each on 4 vCPUs (Intel Xeon).", "UppASD, classical Heisenberg Monte Carlo temperature scan with the model's ground state (2 spins and 12 couplings per cell, supercells of some thousands of spins): 20 s on 16 vCPUs (Intel Xeon).", "Together these used 4.4 vCPU-hours."]}}